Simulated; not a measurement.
{"formula": "Lu(SH)S", "space_group": "Cmc2_1", "property": "band gap", "method": {"name": "HSE06, without phonons or spin–orbit coupling, but for the values that name the coupling", "program": "dft", "known_error": "In our tests on 150 semiconductors to which it gave 1 to 4 eV, HSE06 missed the measured gap by 0.3 eV on average, and was up to about 1 eV too narrow in ionic ones."}, "notes": ["HSE06's band edges were sought on its k-mesh, at points where the ground state's bands lie at or near their edges, and where its own levels pointed to a narrower gap. So a place that symmetry doesn't fix is usually taken from those bands, and is only rough.", "Coordinates of k are in the reciprocal axes of the conventional cell."], "structure": {"cell": {"a": 3.911, "b": 16.796, "c": 5.265}, "sites": [["Lu", "4a", 0, 0.1867, 0], ["H", "4a", 0, 0.4504, 0.2899], ["S", "4a", 0, 0.2013, 0.5013], ["S", "4a", 0, 0.4218, 0.5301]], "relaxed_in": "r²SCAN+rVV10", "starting_structure": "a calculated one, made by putting other elements into a structure from the Materials Project or the Crystallography Open Database and relaxing it with the learned potential PET-OMat"}, "values": {"band_gap_eV": 3.03, "gap_type": "indirect", "valence_top_at": "zone-boundary point k = (0, 1, 0)", "conduction_bottom_at": "near k = (0.38, 1, 0)", "least_direct_gap_eV": 3.57, "least_direct_gap_at": "zone-boundary point k = (0, 1, 0)", "band_gap_with_spin_orbit_eV": 3.01}, "ground_state": {"method": "r²SCAN+rVV10", "program": "dft", "energy_above_hull_meV_per_atom": 27, "band_gap_eV": 2.38, "magnetic_order": "none"}, "notes_on_the_results": {"notes": ["The gap with spin–orbit coupling is HSE06's, less the 0.02 eV that the coupling takes from the gap in r²SCAN on this structure."]}, "run_times": {"this_property": ["HSE06 single point with band energies (8 atoms, 72 k-points, bands at 3 k-points): 17 s on 16 vCPUs (AMD EPYC).", "r²SCAN single point, 2 runs (8 atoms): 9 s (60 k-points) and 17 s (240 k-points) on 4 vCPUs (Intel Xeon).", "r²SCAN single point with band energies, 2 runs (8 atoms, 60 k-points): 10 s (bands at 10 k-points) and 20 s (bands at 83 k-points) on 4 vCPUs (Intel Xeon).", "r²SCAN+SOC single point with band energies (8 atoms, 60 k-points, with a search for the band edges over many further k-points): 22 s on 16 vCPUs (Intel Xeon).", "Together these used 14 vCPU-minutes.", "Of these, the runs added for a study of the band edges with spin–orbit coupling (methods run: r²SCAN, r²SCAN+SOC) used 9.6 vCPU-minutes.", "A calculation may also rest on runs that weren't added for it."]}}